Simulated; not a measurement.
{"formula": "NaInO2", "space_group": "R-3m", "property": "Seebeck coefficient against doping and temperature", "of": {"carriers": "holes"}, "method": {"name": "Boltzmann equation at a constant relaxation time, on HSE06's bands with spin–orbit coupling, as our own script fitted them to its levels and r²SCAN's", "program": "The DFT code and BoltzTraP2 26.3.1", "known_error": "In our only tests with gaps over 1 eV in r²SCAN, on three oxides and TiCoSb, whose gaps reach 2.2 eV, it fell short of all 14 measured coefficients, typically by a third."}, "notes": ["BoltzTraP2 interpolated the bands from 390 k-points that symmetry leaves distinct, and misses further points near the edges by about 1 meV.", "Each mass is that of one parabolic band with as many holes and the same conductivity or Seebeck coefficient.", "The values without an axis are for grains of all orientations side by side.", "While one sign of carrier conducts, the coefficient depends on how the relaxation time changes with energy, and not on its length. The second set of values has scattering in proportion to the density of states, which in doped crystals missed measurements by more, nearly always falling short, and sometimes had the wrong sign.", "Doping only moves the Fermi level in the static crystal's bands, which is crude at 10²¹ per cm³. Phonon drag and polarons are left out, and whether the crystal can be so doped or so heated isn't calculated.", "The remaining notes are on the crystal's structure and ground state.", "The gap in r²SCAN is typically 20 to 30% too narrow, by our tests."], "caution": "Some of these results are doubtful; see the notes after them.", "structure": {"cell": {"a": 3.241, "c": 16.317}, "sites": [["Na", "3a", 0, 0, 0], ["In", "3b", 0, 0, 0.5], ["O", "6c", 0, 0, 0.2381]], "relaxed_in": "r²SCAN", "starting_structure": "a calculated one from the Materials Project"}, "values": {"net_doping_per_cm3": [1e+18, 1e+19, 1e+20, 1e+21], "seebeck_coefficient_microvolt_per_K": {"300 K": [832, 634, 437, 245], "600 K": [896, 697, 499, 300], "900 K": [922, 723, 525, 326]}, "seebeck_coefficient_with_scattering_by_density_of_states_microvolt_per_K": {"300 K": [753, 555, 358, 180], "600 K": [860, 662, 464, 270], "900 K": [903, 704, 506, 309]}, "seebeck_coefficient_by_axis_microvolt_per_K": {"a": {"300 K": [838, 640, 442, 250], "600 K": [895, 697, 499, 300], "900 K": [917, 719, 520, 321]}, "c": {"300 K": [768, 570, 372, 183], "600 K": [898, 701, 503, 313], "900 K": [984, 786, 588, 393]}}, "conductivity_over_relaxation_time_1e18_per_ohm_m_s": {"300 K": [0.011, 0.11, 1.1, 11], "600 K": [0.01, 0.1, 1.0, 9.9], "900 K": [0.0087, 0.087, 0.87, 8.6]}, "conductivity_over_relaxation_time_by_axis_1e18_per_ohm_m_s": {"a": {"300 K": [0.015, 0.15, 1.5, 15], "600 K": [0.014, 0.14, 1.4, 14], "900 K": [0.012, 0.12, 1.2, 12]}, "c": {"300 K": [0.0025, 0.025, 0.24, 2.2], "600 K": [0.0017, 0.017, 0.17, 1.6], "900 K": [0.0017, 0.017, 0.17, 1.7]}}, "fermi_level_below_the_valence_band_top_eV": {"300 K": [-0.17, -0.11, -0.05, 0.01], "600 K": [-0.41, -0.29, -0.17, -0.05], "900 K": [-0.67, -0.49, -0.31, -0.13]}, "conductivity_mass_in_electron_masses": {"300 K": [2.7, 2.7, 2.7, 2.6], "600 K": [2.8, 2.8, 2.8, 2.8], "900 K": [3.2, 3.2, 3.2, 3.3]}, "seebeck_mass_in_electron_masses": {"300 K": [14, 14, 14, 14], "600 K": [11, 11, 11, 11], "900 K": [9.2, 9.2, 9.2, 9.0]}, "highest_power_factor_over_relaxation_time_1e10_W_per_m_K2_s": {"300 K": 65, "600 K": 89, "900 K": 91}, "doping_at_that_power_factor_per_cm3": {"300 K": 1e+21, "600 K": 1e+21, "900 K": 1e+21}, "seebeck_coefficient_at_that_power_factor_microvolt_per_K": {"300 K": 245, "600 K": 300, "900 K": 326}, "gap_of_these_bands_eV": 3.59}, "ground_state": {"method": "r²SCAN", "program": "dft", "energy_above_hull_meV_per_atom": 0, "magnetic_order": "none"}, "notes_on_the_results": {"notes": ["The bands are r²SCAN's, corrected by a fit to HSE06's own levels at 64 k-points. Near the edges the fit misses a point that is left out of it by about 2 meV, on average.", "The bands have a gap of 3.59 eV, against a gap of 2.69 eV in r²SCAN with spin–orbit coupling.", "Within 0.3 eV of their top, the valence bands have maxima at the zone-boundary point k = (0, 0, 1.5) (one valley, shared by 2 bands) and at the zone-boundary point k = (0, 0.5, 1) (3 valleys, 0.22 eV lower). Here k is in the reciprocal axes of the conventional cell. Valleys with a barrier of under 15 meV between them count as one.", "The highest power factor is sought among the dopings of 10¹⁷ to 10²¹ per cm³ that give the coefficient the carriers' own sign, and leave the Fermi level within 0.5 eV of the gap. At 300, 600 and 900 K it is still rising at one of those limits.", "The remaining notes are on the crystal's structure and ground state.", "Learned potentials relaxed some other structures of this formula and put them higher, and DFT didn't calculate them, so one may still be lower."]}, "run_times": {"this_property": ["r²SCAN+SOC single point with band energies, 5 runs (4 atoms, 196 k-points): from 7 s (bands at 16 k-points) to 11 s (bands at 98 k-points) on 4 vCPUs (AMD EPYC), summing to 44 s.", "r²SCAN+SOC single point with band energies (4 atoms, 196 k-points, bands at 289 k-points): 10 s on 16 vCPUs (AMD EPYC).", "Gaussian-process model of a hybrid's correction to the bands, 3 runs: 1 to 2 s each on 4 vCPUs (AMD EPYC), summing to 5 s.", "HSE06+SOC single point with band energies, 2 runs (4 atoms, 108 k-points, light settings): 22 s (bands at 20 k-points) and 24 s (bands at 28 k-points) on 16 vCPUs (AMD EPYC).", "BoltzTraP2, band interpolation and Boltzmann transport (4 atoms, 6 bands, 390 irreducible k-points): 12 s on 4 vCPUs (AMD EPYC).", "BoltzTraP2, band interpolation and search for valleys (4 atoms, 6 bands, 390 irreducible k-points): 9 s on 4 vCPUs (AMD EPYC).", "Together these used 20 vCPU-minutes."]}}